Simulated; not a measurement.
{"formula": "BaNpTiO6", "space_group": "P-31c", "property": "magnetic ground state among collinear orders", "method": {"name": "r²SCAN", "program": "dft", "known_error": "On compounds of Ce, Yb and the actinides in our tests, it told rightly whether a magnet has a net moment or is an antiferromagnet in 29 of 41, and gave moments to 30 of 43 that have no magnetic order."}, "notes": ["The moments are spins alone, and a site's is that within a sphere whose radius is about 0.4 of its atom's shortest bond.", "The values with spin–orbit coupling rest on a further run, with no atom moved and the spins started along c. All the others leave it out. A small change in an actinide's spin doesn't show that the coupling matters little.", "A partly filled 5f shell has several states in r²SCAN, and a calculation can end in one that is up to 0.1 eV per atom above the lowest, with another gap and another ranking of the magnetic orders.", "The moments on neptunium are the spins alone, without the orbital moment, which opposes the spin and is usually as large or larger. The real moments on neptunium, and their order, may be quite different, or they may vanish.", "r²SCAN puts the filled 5f levels of neptunium too high and the empty ones too low, so the real gap may be much wider than r²SCAN's, as it was by 1.5 to 2 eV in our tests of three dioxides.", "With spin–orbit coupling a gap in r²SCAN is usually too narrow, so it needn't be nearer the real one than the gap without."], "caution": "Some of these results are doubtful; see the notes after them.", "values": {"magnetic_order": "ferromagnetic", "kind_of_order_is_decided_in_this_method": false, "net_moment_μB_per_formula_unit": 1.0, "magnetisation_T": 0.08, "site_moments_μB": {"Np": 1.01, "O": -0.04}, "with_spin_orbit": {"sizes_of_spin_moments_μB": {"Np": 0.93}, "net_spin_moment_μB_per_formula_unit": 0.94}, "without_it_on_the_same_k_points": {"sizes_of_spin_moments_μB": {"Np": 1.01}, "net_spin_moment_μB_per_formula_unit": 1.0}, "list_of_orders": [{"order": "spins opposed in 2/3 of the Np–Np pairs at 5.43 Å and half at 6.48 Å", "energy_meV_per_magnetic_atom": -0.3}, {"order": "spins opposed in 2/3 of the Np–Np pairs at 5.43 Å and 1/3 at 6.48 Å", "energy_meV_per_magnetic_atom": -0.2}, {"order": "spins opposed in 2/3 of the Np–Np pairs at 5.43 Å and 2/3 at 6.48 Å", "energy_meV_per_magnetic_atom": -0.2}, {"order": "parallel spins", "energy_meV_per_magnetic_atom": 0}]}, "structure": {"cell": {"a": 5.432, "c": 11.334}, "sites": [["Ba", "2b", 0, 0, 0], ["Np", "2c", "1/3", "2/3", 0.25], ["Ti", "2d", "2/3", "1/3", 0.25], ["O", "12i", 0.0119, 0.3878, 0.6538]], "relaxed_in": "r²SCAN", "starting_structure": "a calculated one from the Alexandria database"}, "ground_state": {"method": "r²SCAN", "program": "dft", "energy_above_hull_meV_per_atom": 44}, "notes_on_the_results": {"notes": ["By their coarse meshes of k-points, the list's energies can be several meV off.", "The lowest orders that were compared lie within 1 meV per magnetic atom of each other, so in this method the crystal would order only below about 10 K, if at all, unless other pairs of spins couple more strongly.", "The magnetic order is undecided, since the lowest states are too close to rank with confidence. One of them has opposed spins and no net moment, and the values are for another.", "No state is clearly lower than this one, of those found from seven collinear starts. The list's distances and energies, per Np, are from rougher runs with fewer k-points, on the structure relaxed from parallel spins. With the full k-points, and relaxed only where that promised a gain, the best other state lies 0.3 meV per Np lower. That is so slight that parallel spins are shown by convention. The gap depends on the order: in r²SCAN and on the same k-points, another state, with opposed spins and no net moment, has a gap that is 0.07 eV wider. The list leaves out further states, from 0.0 up."]}}